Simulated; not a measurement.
{"formula": "Sr2Rh3CuAs4", "space_group": "P-4m2", "property": "Bader charges", "method": {"name": "r²SCAN, with Bader's analysis of the density", "program": "our DFT code", "known_error": "In our tests on over 100 crystals, our DFT code's and VASP's mean charges of an element differed by 0.01 e in the median, and by about 0.3 e at most, in perchlorates, where our DFT code's match a calculation with all the electrons."}, "notes": ["Sites are numbered by element in the order of the structure's list, and are given only where an element's atoms differ by 0.05 e or more.", "A Bader charge is not an oxidation state: in a salt it's usually smaller, and in an alloy it also counts how the atoms share the space.", "Our own script averages the atoms' charges, and gives any maximum of the density on a bond between two like atoms of a non-metal or metalloid to those atoms.", "Electrons between the atoms, as in an electride, count as an atom's unless the density has a maximum there."], "values": {"mean_charges_e": {"Sr": 1.4, "Rh": -0.46, "Cu": 0.13, "As": -0.39}, "charges_of_unlike_sites_e": {"Rh1": -0.41, "Rh2": -0.48, "As1": -0.2, "As2": -0.22, "As3": -0.57}, "mean_basin_volumes_Å3": {"Sr": 17.5, "Rh": 19.5, "Cu": 14.5, "As": 20.1}}, "structure": {"cell": {"a": 4.385, "c": 9.814}, "sites": [["Sr", "2g", 0, 0.5, 0.2517], ["Rh", "1a", 0, 0, 0], ["Rh", "2g", 0, 0.5, 0.6145], ["Cu", "1b", 0.5, 0.5, 0], ["As", "1c", 0.5, 0.5, 0.5], ["As", "1d", 0, 0, 0.5], ["As", "2g", 0, 0.5, 0.871]], "relaxed_in": "r²SCAN", "starting_structure": "a calculated one from the Alexandria database"}, "ground_state": {"method": "r²SCAN", "program": "our DFT code", "energy_above_hull_meV_per_atom": 77, "magnetic_order": "none"}, "run_times": {"this_property": ["Our DFT code, r²SCAN single point with Bader charges (10 atoms, 486 k-points): 50 s on 4 vCPUs (AMD EPYC)."]}}